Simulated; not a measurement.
{"formula": "Sc4AsP3", "space_group": "Cmmm", "property": "electron–phonon coupling and superconductivity", "method": {"name": "Harmonic phonons and their coupling to the electrons by linear response in r²SCAN, without spin–orbit coupling, and then the isotropic Eliashberg equations, with an assumed μ* of 0.13, the conventional value (arXiv:cond-mat/9604124), which we take at the phonons' root mean square energy", "program": "dft", "known_error": "In our tests on 39 superconductors it gave 0.3 to 5.5 times the measured transition temperature, and typically 1.3 times, on 20 its λ was typically 1.5 times the value inferred from experiment, and a few metals that hardly superconduct, or don't, got transitions of up to 12 K."}, "notes": ["The mesh of phonons stands for a supercell 11 Å wide. The electrons' smearing of 0.4 eV, with which the phonons were calculated, can hide a weak charge-density wave. For the sums over the Fermi surface, the phonons and their coupling were interpolated onto a much denser mesh.", "A transition temperature of zero means that none was found down to 0.1 K."], "structure": {"cell": {"a": 7.58, "b": 10.716, "c": 3.787}, "sites": [["Sc", "4g", 0.2451, 0, 0], ["Sc", "4j", 0, 0.2476, 0.5], ["As", "2c", 0.5, 0, 0.5], ["P", "2d", 0, 0, 0.5], ["P", "4e", 0.25, 0.25, 0]], "relaxed_in": "r²SCAN", "starting_structure": "a calculated one from the Alexandria database"}, "values": {"electron_phonon_coupling_lambda": 0.11, "lambda_by_the_element_that_moves": {"Sc": 0.04, "As": 0.01, "P": 0.06}, "three_lowest_branches_share_of_lambda_percent": 10, "most_strongly_coupled_share_of_the_zone_that_gives_half_of_lambda_percent": 14, "superconducting_temperature_K": 0.0, "superconducting_temperature_at_other_mu_star_K": {"0.10": 0, "0.16": 0}, "superconducting_temperature_anisotropic_K": 0.0, "sommerfeld_coefficient_with_phonon_enhancement_mJ_per_K2_per_mol_of_formula_units": 2.2, "states_of_both_spins_at_fermi_level_per_eV_per_atom": 0.1, "plasma_energy_eV": 2.5, "root_mean_square_fermi_speed_1e6_m_per_s": 0.67, "coupling_weighted_logarithmic_mean_phonon_energy_meV": 30, "coupling_weighted_root_mean_square_phonon_energy_meV": 33, "lambda_times_mean_square_phonon_energy_meV2": 120, "phonon_energy_below_which_half_of_lambda_lies_meV": 35, "highest_phonon_energy_meV": 45}, "ground_state": {"method": "r²SCAN", "program": "dft", "energy_above_hull_meV_per_atom": 4, "magnetic_order": "none"}, "notes_on_the_results": {"notes": ["With an eighth of the points on the mesh for the Fermi surface, λ comes out 1% lower. The full mesh's density of states is within 3% of the converged one. The phonons' own mesh wasn't refined. At q = (0, 0, 0.5), q = (0, 1, 0.5) and q = (0.5, 0.5, 0.5) in the reciprocal axes of the cell that is given, where a distortion would double the primitive cell, the phonons are merely interpolated, so an instability there could be missed."]}, "run_times": {"this_property": ["r²SCAN single point, 2 runs (8 atoms): 6 s (54 k-points) and 30 s (600 k-points) on 4 vCPUs (Intel Xeon).", "r²SCAN relaxation (8 atoms, 250 k-points, 2 steps): 9 s on 16 vCPUs (Intel Xeon).", "r²SCAN DFPT electron–phonon coupling with its ground state, Boltzmann resistivity and Eliashberg equations (8 atoms, 324 k-points, 12-point q-mesh, 6,144-point fine k- and q-mesh): 19 min on 60 vCPUs (Intel Xeon).", "Together these used 19 vCPU-hours."]}}